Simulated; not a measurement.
{"series": "dissociative adsorption, as the crystal changes (reaction: Ga(CH₃)₃(g) → Ga(CH₃)₂* + CH₃*; face: (000-1)-2×2 with metal adatoms; cover of the other sites: none; site: an adatom and the nearest rest atom)", "what_changes": "the crystal", "about": "These values are gathered from the members' own records, and the series may have further members that aren't given here. A pair of members is compared in the methods that have both. The methods disagree on it if two put it in opposite orders, each by more than any stated margin, and it's otherwise too close to tell if one is within that margin. Signs are counted likewise. A percentage is null where the mean size is within the margin. Agreement between methods doesn't show that they're right.", "quantities": [{"quantity": "the barrier from the lowest earlier minimum on the surface to the saddle, in eV", "methods_and_checks": ["Plane-wave PAW DFT on slabs in the DFT code, with no zero-point terms. A learned potential proposed the structures, r²SCAN+rVV10 converged them, and any other method is a single point on those. This sort of step missed our check against measurements. Against 3 measured activation energies of hydrides' and HCl's sticking on Si(001) and Ge(001), with zero-point terms added and the lowest of our mechanisms for each, r²SCAN+rVV10 was off by 0.33 eV on average (98% of their mean size), and too low in each. On the same structures the error was 0.26 eV (77%) in HSE06-D3(BJ), 0.21 eV (62%) in rev-vdW-DF2, 0.19 eV (57%) in RPBE. An apparent activation energy of sticking is only a rough measure of the saddle's energy from the gas. RPBE has no dispersion term, so can put a state that dispersion binds, as it does a large adsorbed molecule, far too high. The methods' agreement is therefore also counted without it."], "members": [{"member": "AlN, at an adatom and the nearest rest atom (bare Al and bare N)", "r²SCAN+rVV10": 0.13, "HSE06-D3(BJ)": 0.15, "rev-vdW-DF2": 0.1, "RPBE": 0.07, "ωB97M-V": 0.11}, {"member": "GaN, at an adatom and the nearest rest atom (bare Ga and bare N)", "r²SCAN+rVV10": 0.02, "HSE06-D3(BJ)": 0.02, "rev-vdW-DF2": 0.02, "RPBE": 0.03, "ωB97M-V": 0.03}, {"member": "InN, at an adatom and the nearest rest atom (bare In and bare N)", "r²SCAN+rVV10": 0.02, "HSE06-D3(BJ)": 0.01, "rev-vdW-DF2": 0.01, "RPBE": 0.02}], "agreement": {"margin": 0.03, "all methods but RPBE": {"on_each_member's_sign": {"agree": 1, "disagree": 0, "too_close_to_tell": 2}, "on_each_pair's_order": {"agree": 2, "disagree": 0, "too_close_to_tell": 1}}, "all methods": {"on_each_member's_sign": {"agree": 1, "disagree": 0, "too_close_to_tell": 2}, "on_each_pair's_order": {"agree": 2, "disagree": 0, "too_close_to_tell": 1}}, "HSE06-D3(BJ) against r²SCAN+rVV10": {"on_each_member's_sign": {"agree": 1, "disagree": 0, "too_close_to_tell": 2}, "on_each_pair's_order": {"agree": 2, "disagree": 0, "too_close_to_tell": 1}, "mean_difference": 0.00333, "mean_absolute_difference_as_percent_of_the_mean_size": 17.6, "mean_absolute_difference_in_changes_between_members_as_percent_of_their_mean_size": 27.3}, "rev-vdW-DF2 against r²SCAN+rVV10": {"on_each_member's_sign": {"agree": 1, "disagree": 0, "too_close_to_tell": 2}, "on_each_pair's_order": {"agree": 2, "disagree": 0, "too_close_to_tell": 1}, "mean_difference": -0.0133, "mean_absolute_difference_as_percent_of_the_mean_size": 23.5, "mean_absolute_difference_in_changes_between_members_as_percent_of_their_mean_size": 27.3}, "ωB97M-V against r²SCAN+rVV10": {"on_each_member's_sign": {"agree": 1, "disagree": 0, "too_close_to_tell": 1}, "on_each_pair's_order": {"agree": 1, "disagree": 0}, "mean_difference": -0.005, "mean_absolute_difference_as_percent_of_the_mean_size": 20.0, "mean_absolute_difference_in_changes_between_members_as_percent_of_their_mean_size": 27.3}, "RPBE against r²SCAN+rVV10": {"on_each_member's_sign": {"agree": 1, "disagree": 0, "too_close_to_tell": 2}, "on_each_pair's_order": {"agree": 2, "disagree": 0, "too_close_to_tell": 1}, "mean_difference": -0.0167, "mean_absolute_difference_as_percent_of_the_mean_size": 41.2, "mean_absolute_difference_in_changes_between_members_as_percent_of_their_mean_size": 63.6}}}, {"quantity": "the largest rise on the whole way from the reactants to the products, any desorption included, in eV", "methods_and_checks": ["Plane-wave PAW DFT on slabs in the DFT code, with no zero-point terms. A learned potential proposed the structures, r²SCAN+rVV10 converged them, and any other method is a single point on those. This sort of step missed our check against measurements. Against 3 measured activation energies of hydrides' and HCl's sticking on Si(001) and Ge(001), with zero-point terms added and the lowest of our mechanisms for each, r²SCAN+rVV10 was off by 0.33 eV on average (98% of their mean size), and too low in each. On the same structures the error was 0.26 eV (77%) in HSE06-D3(BJ), 0.21 eV (62%) in rev-vdW-DF2, 0.19 eV (57%) in RPBE. An apparent activation energy of sticking is only a rough measure of the saddle's energy from the gas. RPBE has no dispersion term, so can put a state that dispersion binds, as it does a large adsorbed molecule, far too high. The methods' agreement is therefore also counted without it."], "members": [{"member": "AlN, at an adatom and the nearest rest atom (bare Al and bare N)", "r²SCAN+rVV10": 0.13, "HSE06-D3(BJ)": 0.15, "rev-vdW-DF2": 0.1, "RPBE": 0.07, "ωB97M-V": 0.11}, {"member": "GaN, at an adatom and the nearest rest atom (bare Ga and bare N)", "r²SCAN+rVV10": 0.02, "HSE06-D3(BJ)": 0.02, "rev-vdW-DF2": 0.02, "RPBE": 0.03, "ωB97M-V": 0.03}, {"member": "InN, at an adatom and the nearest rest atom (bare In and bare N)", "r²SCAN+rVV10": 0.02, "HSE06-D3(BJ)": 0.01, "rev-vdW-DF2": 0.01, "RPBE": 0.02}], "agreement": {"margin": 0.03, "all methods but RPBE": {"on_each_member's_sign": {"agree": 1, "disagree": 0, "too_close_to_tell": 2}, "on_each_pair's_order": {"agree": 2, "disagree": 0, "too_close_to_tell": 1}}, "all methods": {"on_each_member's_sign": {"agree": 1, "disagree": 0, "too_close_to_tell": 2}, "on_each_pair's_order": {"agree": 2, "disagree": 0, "too_close_to_tell": 1}}, "HSE06-D3(BJ) against r²SCAN+rVV10": {"on_each_member's_sign": {"agree": 1, "disagree": 0, "too_close_to_tell": 2}, "on_each_pair's_order": {"agree": 2, "disagree": 0, "too_close_to_tell": 1}, "mean_difference": 0.00333, "mean_absolute_difference_as_percent_of_the_mean_size": 17.6, "mean_absolute_difference_in_changes_between_members_as_percent_of_their_mean_size": 27.3}, "rev-vdW-DF2 against r²SCAN+rVV10": {"on_each_member's_sign": {"agree": 1, "disagree": 0, "too_close_to_tell": 2}, "on_each_pair's_order": {"agree": 2, "disagree": 0, "too_close_to_tell": 1}, "mean_difference": -0.0133, "mean_absolute_difference_as_percent_of_the_mean_size": 23.5, "mean_absolute_difference_in_changes_between_members_as_percent_of_their_mean_size": 27.3}, "ωB97M-V against r²SCAN+rVV10": {"on_each_member's_sign": {"agree": 1, "disagree": 0, "too_close_to_tell": 1}, "on_each_pair's_order": {"agree": 1, "disagree": 0}, "mean_difference": -0.005, "mean_absolute_difference_as_percent_of_the_mean_size": 20.0, "mean_absolute_difference_in_changes_between_members_as_percent_of_their_mean_size": 27.3}, "RPBE against r²SCAN+rVV10": {"on_each_member's_sign": {"agree": 1, "disagree": 0, "too_close_to_tell": 2}, "on_each_pair's_order": {"agree": 2, "disagree": 0, "too_close_to_tell": 1}, "mean_difference": -0.0167, "mean_absolute_difference_as_percent_of_the_mean_size": 41.2, "mean_absolute_difference_in_changes_between_members_as_percent_of_their_mean_size": 63.6}}}, {"quantity": "the saddle's energy from the gas, in eV", "methods_and_checks": ["Plane-wave PAW DFT on slabs in the DFT code, with no zero-point terms. A learned potential proposed the structures, r²SCAN+rVV10 converged them, and any other method is a single point on those. This sort of step missed our check against measurements. Against 3 measured activation energies of hydrides' and HCl's sticking on Si(001) and Ge(001), with zero-point terms added and the lowest of our mechanisms for each, r²SCAN+rVV10 was off by 0.33 eV on average (98% of their mean size), and too low in each. On the same structures the error was 0.26 eV (77%) in HSE06-D3(BJ), 0.21 eV (62%) in rev-vdW-DF2, 0.19 eV (57%) in RPBE. An apparent activation energy of sticking is only a rough measure of the saddle's energy from the gas. RPBE has no dispersion term, so can put a state that dispersion binds, as it does a large adsorbed molecule, far too high. The methods' agreement is therefore also counted without it."], "members": [{"member": "AlN, at an adatom and the nearest rest atom (bare Al and bare N)", "r²SCAN+rVV10": -2.8, "HSE06-D3(BJ)": -3.08, "rev-vdW-DF2": -2.39, "RPBE": -1.32, "ωB97M-V": -2.91}, {"member": "GaN, at an adatom and the nearest rest atom (bare Ga and bare N)", "r²SCAN+rVV10": -2.24, "HSE06-D3(BJ)": -2.52, "rev-vdW-DF2": -1.76, "RPBE": -0.55, "ωB97M-V": -2.44}, {"member": "InN, at an adatom and the nearest rest atom (bare In and bare N)", "r²SCAN+rVV10": -2.37, "HSE06-D3(BJ)": -2.6, "rev-vdW-DF2": -1.8, "RPBE": -0.59}], "agreement": {"margin": 0.03, "all methods but RPBE": {"on_each_member's_sign": {"agree": 3, "disagree": 0}, "on_each_pair's_order": {"agree": 3, "disagree": 0}}, "all methods": {"on_each_member's_sign": {"agree": 3, "disagree": 0}, "on_each_pair's_order": {"agree": 3, "disagree": 0}}, "HSE06-D3(BJ) against r²SCAN+rVV10": {"on_each_member's_sign": {"agree": 3, "disagree": 0}, "on_each_pair's_order": {"agree": 3, "disagree": 0}, "mean_difference": -0.263, "mean_absolute_difference_as_percent_of_the_mean_size": 10.7, "mean_absolute_difference_in_changes_between_members_as_percent_of_their_mean_size": 8.9}, "rev-vdW-DF2 against r²SCAN+rVV10": {"on_each_member's_sign": {"agree": 3, "disagree": 0}, "on_each_pair's_order": {"agree": 3, "disagree": 0}, "mean_difference": 0.487, "mean_absolute_difference_as_percent_of_the_mean_size": 19.7, "mean_absolute_difference_in_changes_between_members_as_percent_of_their_mean_size": 28.6}, "ωB97M-V against r²SCAN+rVV10": {"on_each_member's_sign": {"agree": 2, "disagree": 0}, "on_each_pair's_order": {"agree": 1, "disagree": 0}, "mean_difference": -0.155, "mean_absolute_difference_as_percent_of_the_mean_size": 6.2, "mean_absolute_difference_in_changes_between_members_as_percent_of_their_mean_size": 16.1}, "RPBE against r²SCAN+rVV10": {"on_each_member's_sign": {"agree": 3, "disagree": 0}, "on_each_pair's_order": {"agree": 3, "disagree": 0}, "mean_difference": 1.65, "mean_absolute_difference_as_percent_of_the_mean_size": 66.8, "mean_absolute_difference_in_changes_between_members_as_percent_of_their_mean_size": 53.6}}}, {"quantity": "the adsorption energy, in eV", "methods_and_checks": ["Plane-wave PAW DFT on slabs in the DFT code, with no zero-point terms. A learned potential proposed the structures, r²SCAN+rVV10 converged them, and any other method is a single point on those. This sort of step missed our check against measurements. Against 3 measured activation energies of hydrides' and HCl's sticking on Si(001) and Ge(001), with zero-point terms added and the lowest of our mechanisms for each, r²SCAN+rVV10 was off by 0.33 eV on average (98% of their mean size), and too low in each. On the same structures the error was 0.26 eV (77%) in HSE06-D3(BJ), 0.21 eV (62%) in rev-vdW-DF2, 0.19 eV (57%) in RPBE. An apparent activation energy of sticking is only a rough measure of the saddle's energy from the gas. RPBE has no dispersion term, so can put a state that dispersion binds, as it does a large adsorbed molecule, far too high. The methods' agreement is therefore also counted without it."], "members": [{"member": "AlN, at an adatom and the nearest rest atom (bare Al and bare N)", "r²SCAN+rVV10": -2.92, "HSE06-D3(BJ)": -3.23, "rev-vdW-DF2": -2.49, "RPBE": -1.39, "ωB97M-V": -3.02}, {"member": "GaN, at an adatom and the nearest rest atom (bare Ga and bare N)", "r²SCAN+rVV10": -2.26, "HSE06-D3(BJ)": -2.54, "rev-vdW-DF2": -1.77, "RPBE": -0.57, "ωB97M-V": -2.47}, {"member": "InN, at an adatom and the nearest rest atom (bare In and bare N)", "r²SCAN+rVV10": -2.39, "HSE06-D3(BJ)": -2.62, "rev-vdW-DF2": -1.82, "RPBE": -0.61}], "agreement": {"margin": 0.03, "all methods but RPBE": {"on_each_member's_sign": {"agree": 3, "disagree": 0}, "on_each_pair's_order": {"agree": 3, "disagree": 0}}, "all methods": {"on_each_member's_sign": {"agree": 3, "disagree": 0}, "on_each_pair's_order": {"agree": 3, "disagree": 0}}, "HSE06-D3(BJ) against r²SCAN+rVV10": {"on_each_member's_sign": {"agree": 3, "disagree": 0}, "on_each_pair's_order": {"agree": 3, "disagree": 0}, "mean_difference": -0.273, "mean_absolute_difference_as_percent_of_the_mean_size": 10.8, "mean_absolute_difference_in_changes_between_members_as_percent_of_their_mean_size": 12.1}, "rev-vdW-DF2 against r²SCAN+rVV10": {"on_each_member's_sign": {"agree": 3, "disagree": 0}, "on_each_pair's_order": {"agree": 3, "disagree": 0}, "mean_difference": 0.497, "mean_absolute_difference_as_percent_of_the_mean_size": 19.7, "mean_absolute_difference_in_changes_between_members_as_percent_of_their_mean_size": 21.2}, "ωB97M-V against r²SCAN+rVV10": {"on_each_member's_sign": {"agree": 2, "disagree": 0}, "on_each_pair's_order": {"agree": 1, "disagree": 0}, "mean_difference": -0.155, "mean_absolute_difference_as_percent_of_the_mean_size": 6.0, "mean_absolute_difference_in_changes_between_members_as_percent_of_their_mean_size": 16.7}, "RPBE against r²SCAN+rVV10": {"on_each_member's_sign": {"agree": 3, "disagree": 0}, "on_each_pair's_order": {"agree": 3, "disagree": 0}, "mean_difference": 1.67, "mean_absolute_difference_as_percent_of_the_mean_size": 66.1, "mean_absolute_difference_in_changes_between_members_as_percent_of_their_mean_size": 37.9}}}, {"quantity": "the reaction energy, in eV", "methods_and_checks": ["Plane-wave PAW DFT on slabs in the DFT code, with no zero-point terms. A learned potential proposed the structures, r²SCAN+rVV10 converged them, and any other method is a single point on those. This sort of step missed our check against measurements. Against 3 measured activation energies of hydrides' and HCl's sticking on Si(001) and Ge(001), with zero-point terms added and the lowest of our mechanisms for each, r²SCAN+rVV10 was off by 0.33 eV on average (98% of their mean size), and too low in each. On the same structures the error was 0.26 eV (77%) in HSE06-D3(BJ), 0.21 eV (62%) in rev-vdW-DF2, 0.19 eV (57%) in RPBE. An apparent activation energy of sticking is only a rough measure of the saddle's energy from the gas. RPBE has no dispersion term, so can put a state that dispersion binds, as it does a large adsorbed molecule, far too high. The methods' agreement is therefore also counted without it."], "members": [{"member": "AlN, at an adatom and the nearest rest atom (bare Al and bare N)", "r²SCAN+rVV10": -3.53, "HSE06-D3(BJ)": -3.88, "rev-vdW-DF2": -3.18, "RPBE": -2.32, "ωB97M-V": -3.75}, {"member": "GaN, at an adatom and the nearest rest atom (bare Ga and bare N)", "r²SCAN+rVV10": -3.5, "HSE06-D3(BJ)": -3.8, "rev-vdW-DF2": -3.11, "RPBE": -2.13, "ωB97M-V": -3.85}, {"member": "InN, at an adatom and the nearest rest atom (bare In and bare N)", "r²SCAN+rVV10": -3.27, "HSE06-D3(BJ)": -3.63, "rev-vdW-DF2": -2.84, "RPBE": -1.95}], "agreement": {"margin": 0.03, "all methods but RPBE": {"on_each_member's_sign": {"agree": 3, "disagree": 0}, "on_each_pair's_order": {"agree": 2, "disagree": 1}}, "all methods": {"on_each_member's_sign": {"agree": 3, "disagree": 0}, "on_each_pair's_order": {"agree": 2, "disagree": 1}}, "HSE06-D3(BJ) against r²SCAN+rVV10": {"on_each_member's_sign": {"agree": 3, "disagree": 0}, "on_each_pair's_order": {"agree": 2, "disagree": 0, "too_close_to_tell": 1}, "mean_difference": -0.337, "mean_absolute_difference_as_percent_of_the_mean_size": 9.8, "mean_absolute_difference_in_changes_between_members_as_percent_of_their_mean_size": 23.1}, "rev-vdW-DF2 against r²SCAN+rVV10": {"on_each_member's_sign": {"agree": 3, "disagree": 0}, "on_each_pair's_order": {"agree": 2, "disagree": 0, "too_close_to_tell": 1}, "mean_difference": 0.39, "mean_absolute_difference_as_percent_of_the_mean_size": 11.4, "mean_absolute_difference_in_changes_between_members_as_percent_of_their_mean_size": 30.8}, "ωB97M-V against r²SCAN+rVV10": {"on_each_member's_sign": {"agree": 2, "disagree": 0}, "on_each_pair's_order": {"agree": 0, "disagree": 0, "too_close_to_tell": 1}, "mean_difference": -0.285, "mean_absolute_difference_as_percent_of_the_mean_size": 8.1, "mean_absolute_difference_in_changes_between_members_as_percent_of_their_mean_size": null}, "RPBE against r²SCAN+rVV10": {"on_each_member's_sign": {"agree": 3, "disagree": 0}, "on_each_pair's_order": {"agree": 2, "disagree": 0, "too_close_to_tell": 1}, "mean_difference": 1.3, "mean_absolute_difference_as_percent_of_the_mean_size": 37.9, "mean_absolute_difference_in_changes_between_members_as_percent_of_their_mean_size": 61.5}}}]}